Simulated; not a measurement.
{"formula": "LiPb2BiSe4", "space_group": "P2/m", "property": "orbital make-up of the electronic states", "method": {"name": "r²SCAN+rVV10, with Löwdin's projections of the states", "program": "our DFT code", "known_error": "In our tests on 61 crystals, our DFT code and VASP agreed within 0.05 eV on a centre and 1 point on a share nine times in ten, but another choice of orbitals often changes a share by 10 to 60% of itself, and typically moves a centre by 0.1 eV, or by 0.3 for an early metal's d and 0.7 for a metal's p."}, "notes": ["Our DFT code projects the states on free atoms' orbitals, made orthogonal by Löwdin's method, and our own script averages over energy, so counts and shares are approximate.", "A shell's centre is the mean energy of the middle 80% of its filled states, over all its element's atoms, and its marks are the means around their 10% and 90% points. Its count includes its share of the bonds, so a formally empty shell has one too.", "Energies are from the valence-band top, and states are counted down to −17 eV. A shell may have gaps between its marks, so its centre is a mean and needn't be a level. Weight in a distant band can pull a mark far out, and the centre too.", "The shares of the highest filled and the lowest empty state are means over any states that are degenerate with them. Those within 0.3 eV can differ, since a flatter band nearby can outweigh that state.", "The rest of the states lies in shells that aren't named, such as most elements' outer s, or in no orbital, as between the atoms. Most metals' empty p shells aren't projected on, so their neighbours' counts and shares take in part of that weight.", "These states are calculated without spin–orbit coupling, which would split Bi 6p, Pb 6p and Se 4p, and could mix or swap the make-up of the band edges.", "The remaining notes are on the crystal's structure and ground state.", "Without spin–orbit coupling, the gap in r²SCAN+rVV10 of a compound of Pb, Bi or Po can be far wider than the real one, as it is in PbTe and Bi₂Te₃.", "With spin–orbit coupling a gap in r²SCAN+rVV10 is usually too narrow, so it needn't be nearer the real one than the gap without."], "structure": {"cell": {"a": 7.24, "b": 4.232, "c": 7.29, "beta": 108.73}, "sites": [["Li", "1a", 0, 0, 0], ["Pb", "1f", 0, 0.5, 0.5], ["Pb", "1g", 0.5, 0, 0.5], ["Bi", "1e", 0.5, 0.5, 0], ["Se", "2m", 0.2457, 0, 0.7699], ["Se", "2n", 0.2402, 0.5, 0.2331]], "relaxed_in": "r²SCAN+rVV10", "starting_structure": "a calculated one from the Alexandria database"}, "values": {"filled_shells": {"Pb 6s": {"electrons_per_atom": 1.9, "centre_eV": -7.42, "lower_mark_eV": -9.6, "upper_mark_eV": -1.5}, "Pb 6p": {"electrons_per_atom": 1.6, "centre_eV": null, "lower_mark_eV": null, "upper_mark_eV": -1.6}, "Bi 6s": {"electrons_per_atom": 1.9, "centre_eV": -10.72, "lower_mark_eV": -13.9, "upper_mark_eV": -4.2}, "Bi 6p": {"electrons_per_atom": 2.3, "centre_eV": null, "lower_mark_eV": null, "upper_mark_eV": -1.9}, "Se 4p": {"electrons_per_atom": 4.7, "centre_eV": -2.41, "lower_mark_eV": -5.2, "upper_mark_eV": -0.9}}, "shares_within_0.3_eV_of_the_valence_band_top_percent": {"Se 4p": 76, "Pb 6s": 16, "Pb 6p": 3, "Bi 6p": 2, "Bi 6s": 1, "the rest": 3}, "shares_within_0.3_eV_of_the_conduction_band_bottom_percent": {"Bi 6p": 38, "Pb 6p": 31, "Se 4p": 12, "Pb 6s": 1, "the rest": 17}, "shares_of_the_highest_filled_state_percent": {"Se 4p": 73, "Pb 6s": 15, "Bi 6s": 10, "the rest": 2}, "shares_of_the_lowest_empty_state_percent": {"Bi 6p": 43, "Pb 6p": 33, "Se 4p": 5, "the rest": 20}}, "ground_state": {"method": "r²SCAN+rVV10", "program": "our DFT code", "energy_above_hull_meV_per_atom": 29, "magnetic_order": "none"}, "notes_on_the_results": {"notes": ["Part of Pb 6p lies far down, among the s bands, which pull its lower mark down to −12.7 eV, and can pull its centre too, which comes out at −4.09 eV, so neither is given as a value.", "Part of Bi 6p lies far down, among the s bands, which pull its lower mark down to −11.2 eV, and can pull its centre too, which comes out at −4.31 eV, so neither is given as a value."]}, "run_times": {"this_property": ["Our DFT code, r²SCAN+rVV10 single point with density of states (8 atoms, 175 k-points, 832-point k-mesh for the density of states): 27 s on 16 vCPUs (Intel Xeon)."]}}